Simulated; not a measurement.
{"material": "amorphous C₇₉H₂₁ at 2.171 g/cm³", "nominal_atomic_percent": {"C": 79.0, "H": 21.0}, "how_its_cells_were_made": "Learned potentials (NEPs) cooled 6 melts of about 114 atoms (starting temperature 4000 K) at 35 to 560 K/ps, at the stated density. Of several coolings of each, the amorphous one of lowest energy was annealed by the learned potential PET-MAD. The amorphous ones were 5 from NEP89. VASP, in r²SCAN+rVV10 without spin, then relaxed each glass's atoms at 0 K. Springs hindered gas molecules from forming while it was hot. The density is an input. So fast a quench leaves far more dangling bonds than a real film has, and the composition may really crystallise or unmix.", "remarks": ["Some of these results are doubtful; see the notes after them."], "cell": "Number 5 of 5. One cell's values scatter about the glass's.", "atoms_in_the_cell": {"C": 90, "H": 24}, "structure": {"method": "A learned potential's quench, last relaxed in r²SCAN+rVV10 by our DFT code.", "cubic_cell_side_angstrom": 9.455, "positions_angstrom": {"C": [[0.89, 1.82, 7.97], [4.33, 8.46, 2.48], [3.72, 0.68, 4.77], [0.38, 8.47, 3.17], [6.64, 1.17, 6.17], [3.14, 0.93, 3.44], [0.58, 2.38, 9.22], [0.41, 7.12, 1.38], [6.77, 8.28, 8.94], [9.15, 5.71, 5.62], [5.01, 5.57, 9.45], [4.64, 9.01, 4.91], [1.62, 6.44, 0.99], [2.03, 2.19, 5.74], [6.92, 4.73, 5.86], [2.79, 8.25, 6.89], [3.28, 9.3, 7.85], [4.94, 7.63, 1.31], [2.81, 6.04, 8.32], [0.52, 4.53, 5.59], [9.2, 4.21, 3.34], [0.4, 3.74, 9.27], [0.56, 1.57, 1.04], [1.91, 6.44, 3.42], [3.35, 1.83, 0.3], [2.45, 6.18, 2.06], [6.13, 0.17, 6.96], [7.4, 3.37, 5.63], [2.14, 1.94, 3.33], [7.26, 6.94, 1.5], [8.54, 6.57, 8.97], [4.01, 6.53, 8.91], [3.8, 5.38, 2.13], [2.94, 2.85, 1.23], [4.07, 7.72, 0.1], [5.73, 5.07, 5.39], [0.42, 4.52, 8.12], [6.53, 5.87, 1.91], [7.48, 1.66, 3.94], [7.11, 2.49, 8.07], [4.39, 4.22, 0.02], [7.23, 0.77, 4.92], [7.89, 5.69, 6.46], [1.24, 2.63, 6.88], [7.04, 3.06, 4.13], [6.98, 2.39, 6.69], [4.78, 6.72, 4.15], [7.86, 3.99, 3.22], [5.5, 8.65, 6.07], [1.67, 6.18, 9.04], [0.36, 6.01, 8.31], [7.54, 7.36, 8.23], [0.72, 0.43, 7.83], [1.69, 2.41, 1.99], [3.66, 4.04, 1.23], [7.15, 4.5, 1.98], [4.78, 4.3, 4.53], [2.75, 5.83, 4.29], [6.46, 8.08, 0.97], [7.04, 1.35, 8.9], [0.6, 9.1, 8.91], [8.59, 1.23, 3.09], [8.1, 9.05, 4.8], [8.32, 7.87, 5.51], [3.51, 1.13, 7.39], [0.7, 7.22, 3.81], [3.74, 2.14, 8.42], [4.06, 5.42, 3.68], [0.8, 3.95, 6.88], [5.08, 6.09, 1.47], [5.47, 6.45, 5.29], [3.62, 0.18, 2.24], [0.69, 3.79, 4.43], [4.28, 3.44, 8.33], [7.42, 1.44, 0.9], [3.44, 0.51, 0.78], [8.58, 6.75, 0.89], [4.6, 8.08, 3.82], [7.45, 7.17, 6.65], [0.69, 0.06, 0.81], [5.52, 3.11, 3.9], [0.61, 8.52, 1.77], [1.62, 2.65, 4.45], [8.9, 9.33, 3.66], [3.54, 8.98, 9.22], [9.29, 6.92, 4.96], [6.06, 7.41, 6.09], [8.58, 1.51, 1.6], [6.52, 0.13, 8.32], [3.17, 1.38, 5.92]], "H": [[8.47, 3.32, 5.66], [9.41, 1.84, 3.48], [6.65, 9.01, 1.5], [6.55, 1.34, 1.56], [0.23, 4.24, 0.75], [6.4, 3.77, 1.69], [1.94, 7.74, 7.3], [4.0, 3.86, 5.15], [4.68, 3.82, 7.4], [2.62, 5.81, 5.36], [7.88, 4.48, 1.17], [0.48, 6.49, 7.34], [5.14, 2.22, 4.38], [0.16, 4.89, 2.6], [0.5, 8.06, 8.73], [8.06, 5.24, 7.42], [5.27, 2.98, 2.85], [3.55, 7.51, 6.66], [5.97, 5.6, 8.94], [0.66, 0.02, 6.84], [2.47, 8.69, 5.96], [7.39, 3.43, 8.53], [2.77, 5.56, 7.35], [1.13, 3.32, 2.16]]}}, "density": {"method": "It's an input.", "g_per_cm3": 2.17}, "pressure": {"method": "The static pressure at that density, in r²SCAN+rVV10 by our DFT code.", "known_error": "It was within 1.5 GPa of VASP's in 19 films. It depends on the quench, and isn't a prediction of a deposited film's stress.", "gpa": 2.0}, "thermal_conductivity": {"method": "Calculated by the harmonic theory of Allen and Feldman, in r²SCAN+rVV10 without spin, by our plane-wave PAW DFT code. That relaxed the cell's atoms again at its volume, to 0.003 eV/Å, and found its force constants by perturbation theory, at 500 eV and the k-point (¼, ¼, ¼). They were interpolated to 4×4×4 wavevectors. The long-ranged forces of the Born charges are left out in this cell, and the levels there are smeared by 0.05 eV. A mode's diffusivity sums its couplings to the others by the heat flux, and we gave that sum's delta function a Gaussian's standard deviation of 2.7 meV, which is four spacings of the lower half of the modes. The modes have Bose–Einstein statistics, and the structure is frozen at every temperature. Anharmonicity, the long free paths of sound waves, any electrons' heat and a film's interfaces are left out.", "known_error": "It failed its check, and can read far too low. For 17 films of silicon nitride, silicon and carbon at room temperature, it gave a median 0.7 of the measured value, and 0.4 to 1.0 for eight in ten. It told them apart no better than one constant does. Hydrogenated silicon came out at a third of the measured value, and a bulk diamond-like carbon at under a tenth. Three carbon films read 0.8 to 1.5 at room temperature, and 0.4 to 0.9 at 100 K.", "cautions": ["Some of these results are doubtful; see the notes after them."], "at_300_k_w_per_m_k": 1.46, "along_x_y_and_z_at_300_k_w_per_m_k": [1.08, 1.7, 1.6], "by_temperature_w_per_m_k": {"100 K": 0.393, "150 K": 0.691, "200 K": 0.98, "250 K": 1.24, "300 K": 1.46, "400 K": 1.79, "500 K": 2.01, "600 K": 2.16}, "notes_on_the_results": {"cautions": ["In this cell, halving or doubling the Gaussian changes the value at 100 K by 20%.", "Its response to a field was very uneven, or off by over 10% by the program's estimate, so it was run again without the field."]}}, "notes_on_the_results": {"remarks": ["1 of the 6 melts ended with crystallites or stacked layers, and is left out."]}, "run_times": ["r²SCAN+rVV10 relaxation, perturbation theory with a field and Allen–Feldman sums in our DFT code (114 atoms): 482 s on 16 vCPUs (AMD EPYC).", "r²SCAN+rVV10 relaxation, perturbation theory and Allen–Feldman sums in our DFT code (114 atoms): 274 s on 16 vCPUs (AMD EPYC)."]}